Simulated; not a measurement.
{"formula": "ScHBrCl", "space_group": "P-6m2", "property": "spin–orbit splittings at the band edges", "method": {"name": "r²SCAN with spin–orbit coupling", "program": "dft", "known_error": "In our tests on 11 semiconductors with no atom heavier than tellurium, r²SCAN's split-off energies were typically 5% under the measured ones (in Carrier and Wei, arXiv:cond-mat/0403409), while its gaps are usually too narrow, and its spin splittings have had only one test against measurement (Sakano et al., arXiv:1205.3005)."}, "notes": ["The bands, and so the gap, were made self-consistent with spin–orbit coupling, with no atom moved.", "Coordinates of k are in the reciprocal axes of the conventional cell.", "The remaining notes are on the crystal's structure and ground state.", "The gap of a halide in r²SCAN+rVV10 is typically 25 to 35% too narrow, by our tests."], "structure": {"cell": {"a": 3.528, "c": 13.363}, "sites": [["Sc", "1a", 0, 0, 0], ["Sc", "1b", 0, 0, 0.5], ["H", "1c", "1/3", "2/3", 0], ["H", "1f", "2/3", "1/3", 0.5], ["Br", "2h", "1/3", "2/3", 0.3614], ["Cl", "2i", "2/3", "1/3", 0.1257]], "relaxed_in": "r²SCAN+rVV10", "starting_structure": "a calculated one from the Open Quantum Materials Database"}, "values": {"r²SCAN_gap_without_the_coupling_eV": 2.92, "r²SCAN_gap_with_the_coupling_eV": 2.89, "valence_top_at": "near k = (0.03, 0.03, 0)", "conduction_bottom_at": "Γ", "valence_spin_splitting_meV": 3, "conduction_spin_splitting_meV": 0, "conduction_spin_splitting_coefficient_α_eV_Å": "under 0.05"}, "ground_state": {"method": "r²SCAN+rVV10", "program": "dft", "energy_above_hull_meV_per_atom": 5, "magnetic_order": "none"}, "notes_on_the_results": {"notes": ["Without the coupling, neither edge is a threefold level that lies clear of the other bands, so no split-off energy is given.", "Spins at the valence edge: the band's two branches lie 3.2 meV apart. The edge lies 0.124 Å⁻¹ from Γ, where time reversal makes them meet, and 14 meV higher than the band there. That is more than the splitting, so the edge has been moved by something else, and no linear coefficient describes it.", "Spins at the conduction edge: the band's two branches lie within 1 meV of each other. Near Γ they have no splitting that is linear in k, or one with a coefficient under 0.05 eV Å."]}, "run_times": {"this_property": ["r²SCAN single point, 2 runs (8 atoms): 5 s (98 k-points) and 6 s (363 k-points) on 4 vCPUs (AMD EPYC).", "r²SCAN single point with band energies, 3 runs (8 atoms, 98 k-points): from 5 s (bands at 13 k-points) to 7 s (bands at 52 k-points) on 4 vCPUs (AMD EPYC), summing to 18 s.", "r²SCAN+SOC single point with band energies (8 atoms, 98 k-points, with a search for the band edges over many further k-points): 6 s on 16 vCPUs (AMD EPYC).", "Together these used 3.5 vCPU-minutes."]}}